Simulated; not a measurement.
{"formula": "NiSe", "space_group": "P6_3/mmc", "property": "surface energy and band edges", "of": {"face": "(1 0 -1 1)", "termination": "half a plane of Ni, with Se at 1.15 Å beneath it as cut"}, "method": {"name": "r²SCAN on a slab", "program": "dft", "known_error": "Magnets with a gap are untested, and on ten faces of other crystals ionisation energies were on average 0.8 eV too low in r²SCAN and 0.4 eV off in HSE06, and up to 1.7 and 1.1 too low."}, "notes": ["The slab was started in the crystal's magnetic order, and no other was tried at the face.", "The band edges given are the crystal's own.", "The surface stress is rough: in our test on one face of a metal, it went from 0.8 to 1.9 N/m with the mesh and the thickness.", "The moments are sizes, for each element's outermost atoms, however deep those lie. Each is within a sphere whose radius is about 0.4 of its atom's shortest bond, so a change in that bond at the face changes the value by that alone.", "The cut leaves half of one plane on each side, and a face that ends in a whole plane can have very different values.", "The cut breaks 21.4 Ni–Se (2.53 Å) and 4.3 Ni–Ni (2.75 Å) bonds per nm², for the two new faces together.", "The slab's atoms weren't shaken in DFT, so any distortion that orders the orbitals at the face may have been missed. In our tests with a U on six faces whose ions have a choice of orbitals, shaking lowered two surface energies, by 12 and 23%.", "The slab is bare and stoichiometric. A learned potential (PET-OMat) chose its cut and starting positions, from which r²SCAN relaxed it, with its middle held. A reconstruction may have been missed.", "The remaining notes are on the crystal's structure and ground state.", "r²SCAN's large moments can open a gap in a chalcogenide or pnictide of Fe, Co or Ni that is really a metal, as FeSe is, though a real gap may also be over twice as wide.", "r²SCAN can choose the wrong magnetic order, or give one to a crystal that really has none."], "caution": "Some of these results are doubtful; see the notes after them.", "structure": {"cell": {"a": 3.681, "c": 5.502}, "sites": [["Ni", "2a", 0, 0, 0], ["Se", "2c", "1/3", "2/3", 0.25]], "relaxed_in": "r²SCAN", "starting_structure": "a measured one from the Crystallography Open Database", "slab": {"atoms": 64, "thickness_A": 22.1, "surface_cell": {"a": 6.62, "b": 7.36, "gamma": 106.1}}}, "values": {"surface_energy_J_per_m2": 0.7, "ionisation_energy_eV": 5.21, "electron_affinity_eV": 5.0, "work_function_eV": 5.15, "gap_at_face_eV": 0.0, "tensile_surface_stress_averaged_over_directions_N_per_m": 0.8, "outer_atoms_move_out_from_slab_middle_A": {"Ni": -1.29}, "moment_within_spheres_of_topmost_atoms_μB": {"Ni": 0.67}, "their_moment_within_spheres_in_the_crystal_μB": {"Ni": 1.13}}, "ground_state": {"method": "r²SCAN", "program": "dft", "energy_above_hull_meV_per_atom": 0, "magnetic_order": "antiferromagnetic"}, "notes_on_the_results": {"notes": ["Relaxing forms new Ni–Ni bonds of 2.65 Å in place of severed ones.", "It moves Ni atoms by up to 1.4 Å, so the values are of a face that has rearranged, and may no longer end as it was cut.", "The slab has no gap. That may be because its faces have states of their own, but also because its d or f electrons have filled other orbitals than in the crystal, so all its values are doubtful.", "A calculation of the band edges in HSE06 failed."]}, "run_times": {"this_property": ["The learned potential PET-OMat, first guess at the structure, which DFT may not use (4 atoms): 8 s on 4 vCPUs (AMD EPYC).", "The learned potential PET-OMat, screening and relaxations of candidate slabs, 3 runs (at most 96 atoms): from 27 s (1 face) to 5.5 min (13 faces) on 16 vCPUs, summing to 6.6 min.", "r²SCAN relaxation in a fixed cell, 8 runs (spin-polarised, cell with vacuum): from 31 s (28 atoms, 24 k-points, 3 steps) to 4.1 min (64 atoms, 30 k-points, 6 steps) on 16 vCPUs (AMD EPYC), summing to 16 min.", "r²SCAN single point, 10 runs (spin-polarised): from 25 s (20 atoms, 48 k-points, cell with vacuum) to 6.0 min (64 atoms, 72 k-points, cell with vacuum) on 16 vCPUs, summing to 25 min.", "r²SCAN single point, 2 runs (spin-polarised): 28 s (4 atoms, 528 k-points) and 29 s (20 atoms, 15 k-points, cell with vacuum) on 4 vCPUs (AMD EPYC).", "HSE06 single point with band energies (4 atoms, 144 k-points, bands at 5 k-points, spin-polarised): 14 s on 16 vCPUs (AMD EPYC).", "r²SCAN single point with band energies, 2 runs (4 atoms, bands at 1 k-point, spin-polarised): 6 s (144 k-points) and 7 s (384 k-points) on 4 vCPUs (AMD EPYC).", "r²SCAN single point with band energies (28 atoms, 48 k-points, bands at 33 k-points, spin-polarised, cell with vacuum): 92 s on 16 vCPUs (AMD EPYC).", "HSE06 single point, with its SCF unconverged (48 atoms, 12 k-points, spin-polarised, cell with vacuum): 20 min on 32 vCPUs (AMD EPYC).", "HSE06 single point, with its SCF unconverged, 3 runs (spin-polarised, cell with vacuum): from 2.6 min (20 atoms, 15 k-points) to 16 min (24 atoms, 24 k-points) on 16 vCPUs (AMD EPYC), summing to 27 min.", "HSE06 single point, unfinished (48 atoms, 12 k-points, spin-polarised, cell with vacuum): 5.0 h on 32 vCPUs (AMD EPYC).", "HSE06 single point (20 atoms, 15 k-points, spin-polarised, cell with vacuum): 66 min on 16 vCPUs (AMD EPYC).", "Together these used 209 vCPU-hours.", "These runs were for 3 cuts of its faces together."]}}